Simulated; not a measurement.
{"formula": "Ag2HgSnSeS3", "space_group": "Cm", "property": "quasiparticle band gap", "method": {"name": "G₀W₀ from HSE06 with the DFT code's correction for the incomplete basis, without phonons or spin–orbit coupling, but for the values that name the coupling", "program": "The DFT code, with the basis correction from", "known_error": "In our tests on 27 compounds of Ag, G₀W₀ from HSE06 with the basis correction and the self-energy's diagonal alone missed 14 measured band gaps by 0.3 eV on average (by 11% in the median) and by 0.8 at worst, and was too wide in 13 and too narrow in 1. It lay from 0.01 eV above to 1.25 eV above the 13 measured optical gaps, which excitons can lower, and differed from them by 20% in the median. Spin–orbit coupling was included in 1 of those tests."}, "notes": ["For the gap with spin–orbit coupling, each band edge is moved as the coupling moves it in r²SCAN."], "values": {"band_gap_eV": 1.18, "gap_type": "direct", "valence_top_at": "Γ", "conduction_bottom_at": "Γ", "least_direct_gap_eV": 1.18, "numerical_error_eV": 0.25, "quasiparticle_weight_at_valence_top": 0.76, "quasiparticle_weight_at_conduction_bottom": 0.79, "gap_between_the_same_states_in_HSE06_eV": 0.8, "gap_between_the_same_states_with_bare_exchange_eV": 6.3, "band_gap_with_spin_orbit_eV": 1.18, "least_direct_gap_with_spin_orbit_eV": 1.18}, "structure": {"cell": {"a": 8.248, "b": 8.095, "c": 7.247, "beta": 124.25}, "sites": [["Ag", "4b", 0, 0.2255, 0], ["Hg", "2a", 0.467, 0, 0.4842], ["Sn", "2a", 0.9743, 0, 0.4834], ["Se", "2a", 0.3469, 0, 0.7519], ["S", "2a", 0.8492, 0, 0.7147], ["S", "4b", 0.3644, 0.2616, 0.2384]], "relaxed_in": "r²SCAN+rVV10", "starting_structure": "a calculated one from the Open Quantum Materials Database"}, "ground_state": {"method": "r²SCAN+rVV10", "program": "dft", "energy_above_hull_meV_per_atom": 31, "band_gap_eV": 0.19, "band_gap_with_spin_orbit_eV": 0.18, "magnetic_order": "none"}, "notes_on_the_results": {"notes": ["On 72 k-points, with the screening and the empty bands cut off at 100 eV, G₀W₀'s gap is an unconverged 0.89 eV between the final edge states. Extrapolating the mesh, from 32 and 72 points, changes that by +0.05 eV. The DFT code's own correction for the incomplete basis, taken from two further runs on that finer mesh, one without it and one with it and with the program's own choice of bands and screening cutoff, changes it by +0.24 eV. The numerical error is about ±0.25 eV, mostly from the basis. The basis's share of that error isn't measured for this crystal, but is taken as 40% of the correction, and at least 0.25 eV.", "The compact d levels of Ag converge very slowly with the basis in GW, so where they form a band edge, the gap rests on the DFT code's correction for that basis, and may be off by a few tenths of an eV.", "Spin–orbit coupling changes r²SCAN's gap by under 0.02 eV.", "With the coupling, r²SCAN's least direct gap is 0.22 eV. Its bands are taken not to be inverted, since the states on the gap's two sides don't exchange their weights on the elements.", "As is usual, this G₀W₀ takes only the self-energy's diagonal, and linearises the quasiparticle equation. The weights Z are from the runs without the basis correction.", "The DFT code gives the quasiparticle levels and their correction for the basis, and our own scripts extrapolate them in k-points and interpolate them onto a denser mesh of k-points."]}, "run_times": {"this_property": ["G₀W₀@HSE06 quasiparticle energies with their ground state (8 atoms, 32 k-points, 507 bands, 100 eV screening cutoff): 64 s on 16 vCPUs (AMD EPYC).", "G₀W₀@HSE06 quasiparticle energies with their ground state (8 atoms, 72 k-points, 507 bands, 100 eV screening cutoff): 3.1 min on 60 vCPUs (Intel Xeon).", "r²SCAN+rVV10 single point with band energies, 2 runs (8 atoms, 128 k-points): 18 s (bands at 2 k-points) and 26 s (bands at 30 k-points) on 4 vCPUs (AMD EPYC).", "G₀W₀@HSE06 quasiparticle energies without the basis correction, with their ground state (8 atoms, 72 k-points, 507 bands, 100 eV screening cutoff): 5.2 min on 4 vCPUs (Intel Xeon).", "G₀W₀@HSE06 quasiparticle energies with the basis correction, with their ground state (8 atoms, 72 k-points, 314 bands, 100 eV screening cutoff): 3.7 min on 4 vCPUs (Intel Xeon).", "r²SCAN single point, 2 runs (8 atoms): 11 s (60 k-points) and 26 s (200 k-points) on 4 vCPUs (AMD EPYC).", "r²SCAN single point with band energies (8 atoms, 128 k-points, bands at 172 k-points): 17 s on 16 vCPUs (AMD EPYC).", "r²SCAN single point with band energies, 3 runs (8 atoms): from 17 s (75 k-points, bands at 8 k-points) to 24 s (128 k-points, bands at 2 k-points) on 4 vCPUs (AMD EPYC), summing to 59 s.", "r²SCAN+SOC single point with band energies, 2 runs (8 atoms, 75 k-points): 18 s (bands at 8 k-points) and 28 s (with a search for the band edges over many further k-points) on 16 vCPUs (AMD EPYC).", "Together these used 4.4 vCPU-hours."]}}